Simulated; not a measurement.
{"formula": "YMg2Zn10", "space_group": "Fmmm", "property": "electric field gradients and quadrupole couplings", "method": {"name": "r²SCAN", "program": "dft", "known_error": "In our tests on 74 crystals, 83 quadrupole couplings of various elements lay typically 10% from the measured ones, and within 25% four times in five, though small ones can be far off."}, "notes": ["The gradients are for atoms at rest. Vzz is the tensor's principal value of largest size. A coupling is the size of eQVzz/h, for the isotope's tabulated quadrupole moment Q (Stone, IAEA, INDC(NDS)-0833, 2021). A site's number counts its element's sites in the structure's order."], "caution": "Some of these results are doubtful; see the notes after them.", "values": {"sites": {"Y": {"Vzz_1e21_V_per_m2": 2.56, "asymmetry": 0.28}, "Mg": {"Vzz_1e21_V_per_m2": 0.81, "asymmetry": 0.48, "isotope": "25Mg", "quadrupole_coupling_size_MHz": 3.91, "highest_NQR_line_MHz": 1.13}, "Zn1": {"Vzz_1e21_V_per_m2": -2.36, "asymmetry": 0.09, "Vzz_axis": "at 40° to its shortest bond (to Zn)", "isotope": "67Zn", "quadrupole_coupling_size_MHz": 6.96, "highest_NQR_line_MHz": 2.09}, "Zn2": {"Vzz_1e21_V_per_m2": -1.91, "asymmetry": 0.72, "Vzz_axis": "at 34° to its shortest bond (to Zn)", "isotope": "67Zn", "quadrupole_coupling_size_MHz": 5.63, "highest_NQR_line_MHz": 1.56}, "Zn3": {"Vzz_1e21_V_per_m2": 4.05, "asymmetry": 0.58, "Vzz_axis": "along a", "isotope": "67Zn", "quadrupole_coupling_size_MHz": 12.0, "highest_NQR_line_MHz": 3.39}}}, "structure": {"cell": {"a": 5.438, "b": 12.244, "c": 12.732}, "sites": [["Y", "4a", 0, 0, 0], ["Mg", "8d", 0.25, 0, 0.25], ["Zn", "8e", 0.25, 0.25, 0], ["Zn", "16m", 0, 0.1096, 0.3963], ["Zn", "16m", 0, 0.1833, 0.1721]], "relaxed_in": "r²SCAN", "starting_structure": "a calculated one from the Alexandria database"}, "ground_state": {"method": "r²SCAN", "program": "dft", "energy_above_hull_meV_per_atom": 95, "magnetic_order": "none"}, "notes_on_the_results": {"notes": ["At Y and Mg, a coarser mesh of k-points may change the gradient by up to a quarter, or by 0.04 × 10²¹ V/m² where it is small."]}, "run_times": {"this_property": ["r²SCAN single point with electric field gradients (13 atoms, 864 k-points): 20 s on 16 vCPUs (AMD EPYC).", "r²SCAN single point with electric field gradients (13 atoms, 384 k-points): 23 s on 4 vCPUs (AMD EPYC).", "Together these used 6.9 vCPU-minutes."]}}